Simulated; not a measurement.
{"formula": "LiMg2Ga", "space_group": "Fm-3m", "property": "plasma frequency and Fermi velocity", "method": {"name": "r²SCAN", "program": "The DFT code and BoltzTraP2 26.3.1", "known_error": "In our tests on 28 metals, its plasma frequencies missed the measured ones by 13% in the median and were mostly too high, most of all in the magnets Fe and FeSn, at 1.7 and 2.6 times the measured."}, "notes": ["BoltzTraP2 interpolated the bands from 256 irreducible k-points. The sums over the Fermi surface are at 300 K, without spin–orbit coupling. The plasma frequency is Drude's, unscreened. All electrons are taken to have one mean free path λ, which isn't calculated. Correlations that make electrons heavier are left out."], "structure": {"cell": {"a": 6.616}, "sites": [["Li", "4a", 0, 0, 0], ["Mg", "8c", 0.25, 0.25, 0.25], ["Ga", "4b", 0.5, 0.5, 0.5]], "relaxed_in": "r²SCAN", "starting_structure": "a measured one from the Crystallography Open Database"}, "values": {"plasma_frequency_eV": 3.84, "rms_fermi_velocity_1e5_m_per_s": 6.76, "resistivity_times_mean_free_path_1e-16_ohm_m2": 23.8}, "ground_state": {"method": "r²SCAN", "program": "dft", "energy_above_hull_meV_per_atom": 3, "magnetic_order": "none"}, "notes_on_the_results": {"notes": ["On their own k-mesh, these sums have 0.22 states per eV and atom at the Fermi level."]}, "run_times": {"this_property": ["r²SCAN single point with band energies, 5 runs (4 atoms, 9×9×9 k-mesh): from 5 s (bands at 45 k-points) to 10 s (bands at 320 k-points) on 4 vCPUs (AMD EPYC), summing to 40 s.", "BoltzTraP2, band interpolation and Boltzmann transport, 3 runs (4 atoms, 5 bands): from 12 s (45 irreducible k-points) to 14 s (256 irreducible k-points) on 4 vCPUs (AMD EPYC), summing to 38 s.", "Together these used 5.2 vCPU-minutes."]}}